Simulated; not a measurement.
{"step": "IrCp(CO)* → Ir(Cp)* + CO*", "abbreviations": {"Cp": "cyclopentadienyl, C5H5"}, "face": "Ir(211)", "about": "Part of a network of reactions for the thermal atomic layer deposition of Ir on itself. The slab was cut from the crystal at rev-vdW-DF2's lattice (a = 3.859 Å), and is 8.5 Å thick, with its lowest 50% of atoms held. It has (111) terraces three atoms wide, between (100) steps. In rev-vdW-DF2's tests of this slab with Cl, CO and an adatom, a finer k-mesh than the energies' moved an energy of adsorption by up to 0.008 eV (0.4%), a wider cell (where the site was the same) by 0.009 eV (0.5%), and more held layers by 0.02 eV (1.2%), where the percentages are of those energies' mean size.", "method": "Plane-wave PAW DFT in our DFT code. rev-vdW-DF2 made the structures and vibrations, from starts that learned potentials proposed, and r²SCAN+rVV10, optB88-vdW and RPBE are single points on those structures. optB88-vdW is close kin to rev-vdW-DF2, so their agreement shows little, and RPBE has no dispersion, so it binds large fragments too weakly. A star marks what is adsorbed. Each fragment is alone in its cell on a clean face, where a film that grows is crowded and rough. Energies are electronic, with no zero-point energy unless they say so. The slab is Ir72, with its lowest 36 atoms held, in a cell of 1.09 nm² by 25 Å, with a dipole correction. Its k-mesh is 2×2 shifted for structures and 3×3 shifted for energies, which are extrapolated from a Gaussian smearing of 0.2 eV. Each energy had a search for lower electronic states. rev-vdW-DF2's also tested for a magnet, and the other methods have spin only where it found one. Wavenumbers are with the slab held still, so by the reduced mass the stretch of a bond to one of its atoms is too low, by up to about half where that atom is much the lighter. Reactants and products are each at their lowest found, and apart, from runs that aren't among those timed here. Atoms count as bonded within 1.22 times the sum of their covalent radii plus 0.1 Å, and hollows of different stacking aren't told apart.", "search": "The learned potential PET-MAD began 18 scans and 40 guesses with the bonds half made, and refined the lowest, which it also tried at 24 other places. Another learned potential climbed from 32 copies of the lowest tops. DFT tried 3 of the lowest paths, and a lower one may exist. Moves between sites and conformers are taken to be faster than the step. One calculator jumped between all these structures, which is the likely cause of any warning on its trajectory's energy.", "known_errors": ["Against 15 barriers of small molecules on Ru, Rh, Ir and NiAl, derived from measurements (three are those of functionals that match molecular beams, one of them RPBE), the mean absolute error was 0.41 eV (46% of the mean size) in rev-vdW-DF2, 0.50 (55%) in r²SCAN+rVV10, 0.35 (39%) in optB88-vdW and 0.16 (18%) in RPBE. On average rev-vdW-DF2 put the 7 from the gas 0.56 eV (77%) too low, the 5 splittings on the surface 0.29 eV (31%) too low and the 3 recombinations 0.28 eV (22%) too high. In rev-vdW-DF2, 29 differences between them of over 0.2 eV (0.87 on average) were 58% off, and 86% had the right sign. So rev-vdW-DF2 missed our pass mark (0.2 eV and 25%, with differences under 50% off and 85% right in sign). RPBE met it. Trends between faces are barely tested. No measured case had a halogen, a precursor or a large ligand, or was on Mo or a silicide.", "In all 26 whole reactions that were checked against tabulated enthalpies (of metal halides, carbonyls and RuO₄), all four methods put the way from the gaseous precursor to the film too far uphill, by a mean 1.6 to 1.9 eV a molecule (47% to 57% of the mean size). Their spread doesn't show this error, and how it's shared among the steps is unknown.", "A random 162 steps were searched again on PET-MAD alone, about three times as hard and from another seed. In rev-vdW-DF2 its top was over 0.1 eV lower (about 14% of a typical barrier) in 24, and that much higher in 11. Only 10 of the lower ones were converged saddles that lead to the products, and those were at most 0.5 eV lower.", "As a test of the program alone, VASP made r²SCAN+rVV10 single points on the same structures for 1099 steps of smaller fragments without spin. Its barriers differed from our DFT code's by a mean 0.004 eV (0.6% of their mean size), and by at most 0.03."], "outcome": "The top is a saddle that was converged on DFT's forces, with a negative curvature along its mode. DFT relaxations from its two sides gave the structures before and after it. Those could stop at 0.05 eV/Å, so either may be a shelf and no true minimum.", "top_above_the_reactants_eV": {"rev-vdW-DF2": 0.58, "r²SCAN+rVV10": 0.57, "optB88-vdW": 0.56, "RPBE": 0.53, "range": "0.05 eV, 9% of their mean size (0.02 eV without RPBE)"}, "reaction_energy_eV": {"rev-vdW-DF2": -0.41, "r²SCAN+rVV10": -0.42, "optB88-vdW": -0.46, "RPBE": -0.67, "range": "0.26 eV, 53% of their mean size (0.05 eV without RPBE)", "signs": "agree"}, "rates": {"about": "By transition-state theory, at kT/h over the highest in free energy of the top and the two sides, with no tunnelling, diffusion or count of equivalent paths. Where two fragments meet, a constant is per site, and is to be multiplied by both coverages. The adsorbate's atoms vibrate harmonically on a rigid slab, with imaginary modes and those under 50 cm⁻¹ raised to that, which understates the entropy of what is loosely bound.", "°C": [200, 300, 400], "forward": {"rev-vdW-DF2_zero_point_change_to_the_top_eV": -0.03, "rev-vdW-DF2_prefactor_over_the_top_at_300_°C_per_s": "8.0e+12", "log10_rate_constant_per_s": {"rev-vdW-DF2": [7.0, 8.1, 8.8], "r²SCAN+rVV10": [7.1, 8.1, 8.9], "optB88-vdW": [7.2, 8.3, 9.0], "RPBE": [7.5, 8.5, 9.2], "range": [0.5, 0.4, 0.4], "range_without_RPBE": [0.2, 0.2, 0.2]}}, "backward": {"rev-vdW-DF2_zero_point_change_to_the_top_eV": -0.01, "rev-vdW-DF2_prefactor_over_the_top_at_300_°C_per_s": "1.3e+12", "log10_rate_constant_per_s": {"rev-vdW-DF2": [1.7, 3.5, 4.8], "r²SCAN+rVV10": [1.6, 3.5, 4.8], "optB88-vdW": [1.4, 3.3, 4.6], "RPBE": [-0.6, 1.6, 3.2], "range": [2.3, 1.9, 1.6], "range_without_RPBE": [0.3, 0.2, 0.2]}}}, "in_rev-vdW-DF2": {"apart": {"IrCp(CO)*": "Ir to 5 Ir; C to 1 Ir (×5)", "Ir(Cp)*": "Ir to 5 Ir; C to 1 Ir (×3)", "CO*": "C to 1 Ir"}, "along_the_path": {"before": {"eV_against_the_top_on_the_structures_mesh": -0.56, "parting_Ir1–C12_Å": 2.01, "bonded": "Ir to 5 Ir; C to 1 Ir (×5)"}, "top": {"eV_against_the_top_on_the_structures_mesh": 0.0, "parting_Ir1–C12_Å": 2.86, "bonded": "Ir to 5 Ir; C to 1 Ir (×5)"}, "after": {"eV_against_the_top_on_the_structures_mesh": -0.89, "parting_Ir1–C12_Å": 5.27, "bonded": "Ir to 5 Ir; C to 1 Ir (×4); C to 2 Ir"}}, "at_the_top": {"bonds_to_the_slab_Å": {"Ir1–Ir(s)": [2.55, 2.55, 2.62, 2.64, 2.64], "C2–Ir(s)": [2.21], "C4–Ir(s)": [2.26], "C8–Ir(s)": [2.26], "C10–Ir(s)": [2.2], "C12–Ir(s)": [1.88]}, "own_bonds_Å": {"C2–C4": 1.44, "Ir1–C6": 2.09, "C4–C6": 1.48, "C6–C8": 1.48, "C2–C10": 1.49, "C8–C10": 1.44, "C12–O13": 1.17}, "bader_charge_e": -0.21, "bader_charges_e": {"Ir1": 0.12, "C2": -0.08, "C4": -0.09, "C6": -0.12, "C8": -0.09, "C10": -0.08, "C12": 0.87, "O13": -1.1}, "work_function_eV": {"clean": 5.53, "with_it": 4.62}, "d_band_centre_of_the_bonded_atoms_when_clean_eV": -2.1, "largest_move_of_a_slab_atom_Å": 0.32, "wavenumbers_cm-1": "187i 36 101 113 135 150 154 160 210 334 345 360 405 464 580 616 754 758 788 800 820 884 900 919 942 961 1024 1040 1223 1247 1283 1326 1359 1904 3024 3093 3101 3114 3117", "structure_Å": "Ir1 0.00 0.00 0.72; C2 -1.41 -2.89 2.04; H3 -1.54 -3.96 2.22; C4 -0.23 -2.16 2.39; H5 0.68 -2.59 2.81; C6 -0.59 -0.73 2.59; H7 -0.10 -0.13 3.36; C8 -2.06 -0.65 2.39; H9 -2.67 0.15 2.81; C10 -2.56 -1.95 2.04; H11 -3.58 -2.29 2.22; C12 1.70 2.19 1.43; O13 1.76 2.30 2.60; Ir(s) -0.97 1.04 -1.40; Ir(s) 1.21 -0.74 -1.40; Ir(s) 1.50 1.84 -0.40; Ir(s) -0.28 -2.56 0.17; Ir(s) -2.46 -0.78 0.17"}}, "notes_on_the_results": {"doubts": ["IrCp(CO)* has a ring that lies on the slab, and holds its Ir by only one carbon, so it's well on the way to splitting."]}, "run_times": ["a search for a fragment's poses with the learned potential PET-MAD (85 atoms): 907 s on 16 vCPUs (Intel Xeon).", "a search for a step's saddles with the learned potential PET-MAD (85 atoms): 1,031 s on 16 vCPUs (Intel Xeon).", "rev-vdW-DF2 search for a saddle and its ends in our DFT code, with the learned potential PET-MAD choosing the steps, 2 runs (85 atoms): 619 to 1,327 s each on 16 vCPUs (AMD EPYC).", "rev-vdW-DF2 relaxation of a slab in our DFT code (72 atoms): 37 s on 16 vCPUs (AMD EPYC).", "rev-vdW-DF2 single point on a slab in our DFT code, with a search for lower electronic states, 3 runs (72 to 85 atoms): 23 to 418 s each on 16 vCPUs (AMD EPYC).", "r²SCAN+rVV10 single point on a slab in our DFT code, with a search for lower electronic states, 2 runs (72 to 85 atoms): 120 to 168 s each on 16 vCPUs (AMD EPYC).", "optB88-vdW single point on a slab in our DFT code, with a search for lower electronic states, 2 runs (72 to 85 atoms): 48 to 248 s each on 16 vCPUs (AMD EPYC, Intel Xeon).", "RPBE single point on a slab in our DFT code, with a search for lower electronic states, 2 runs (72 to 85 atoms): 37 to 53 s each on 16 vCPUs (AMD EPYC).", "searches for saddles and their ends with a learned potential, and not DFT (85 atoms): 31 s on one shared H100.", "rev-vdW-DF2 force constants of an adsorbate by finite differences in our DFT code, 3 runs (85 atoms): 511 to 865 s each on 16 vCPUs (AMD EPYC, Intel Xeon)."]}